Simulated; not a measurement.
{"formula": "Sr2Ir3AuGe4", "space_group": "P-4m2", "property": "electric field gradients and quadrupole couplings", "method": {"name": "r²SCAN", "program": "dft", "known_error": "These runs use's own PAW data, which differ from the ground state's."}, "notes": ["The gradients are for atoms at rest. Vzz is the tensor's principal value of largest size. A coupling is the size of eQVzz/h, for the isotope's tabulated quadrupole moment Q (Stone, IAEA, INDC(NDS)-0833, 2021). A site's number counts its element's sites in the structure's order.", "Spin–orbit coupling is left out, which can move the gradients at and beside Ir and Au. In our tests it moved some heavy elements' by next to nothing, and Bi's in Bi₂Se₃ by over half."], "values": {"sites": {"Sr": {"Vzz_1e21_V_per_m2": 2.25, "asymmetry": 0.61, "isotope": "87Sr", "quadrupole_coupling_size_MHz": 16.6, "highest_NQR_line_MHz": 2.68}, "Ir1": {"Vzz_1e21_V_per_m2": -2.67, "asymmetry": 0.0, "isotope": "191Ir", "quadrupole_coupling_size_MHz": 52.6, "highest_NQR_line_MHz": 26.3}, "Ir2": {"Vzz_1e21_V_per_m2": -6.59, "asymmetry": 0.4, "isotope": "191Ir", "quadrupole_coupling_size_MHz": 130, "highest_NQR_line_MHz": 66.7}, "Au": {"Vzz_1e21_V_per_m2": 17.5, "asymmetry": 0.0, "Vzz_axis": "along c", "isotope": "197Au", "quadrupole_coupling_size_MHz": 231, "highest_NQR_line_MHz": 116}, "Ge1": {"Vzz_1e21_V_per_m2": -5.02, "asymmetry": 0.0, "isotope": "73Ge", "quadrupole_coupling_size_MHz": 23.8, "highest_NQR_line_MHz": 3.96}, "Ge2": {"Vzz_1e21_V_per_m2": -5.52, "asymmetry": 0.0, "isotope": "73Ge", "quadrupole_coupling_size_MHz": 26.2, "highest_NQR_line_MHz": 4.36}, "Ge3": {"Vzz_1e21_V_per_m2": 5.59, "asymmetry": 0.56, "isotope": "73Ge", "quadrupole_coupling_size_MHz": 26.5, "highest_NQR_line_MHz": 4.3}}}, "structure": {"cell": {"a": 4.37, "c": 10.166}, "sites": [["Sr", "2g", 0, 0.5, 0.2553], ["Ir", "1a", 0, 0, 0], ["Ir", "2g", 0, 0.5, 0.6214], ["Au", "1b", 0.5, 0.5, 0], ["Ge", "1c", 0.5, 0.5, 0.5], ["Ge", "1d", 0, 0, 0.5], ["Ge", "2g", 0, 0.5, 0.8647]], "relaxed_in": "r²SCAN", "starting_structure": "a calculated one from the Alexandria database"}, "ground_state": {"method": "r²SCAN", "program": "dft", "energy_above_hull_meV_per_atom": 110, "magnetic_order": "none"}, "notes_on_the_results": {"notes": ["By Löwdin's projections in the DFT code, Au's d orbitals hold 9.57 electrons, and dxy + dx²−y² − (dxz + dyz)/2 − dz² is 0.00, with z along the axis of Vzz. These counts move charge from anions to cations, so they compare only between sites with like neighbours, and to about 0.03 electron. A positive imbalance makes Vzz more positive, but uneven p orbitals, which aren't counted, often outweigh it.", "The gradient at Au is less sure than the known error says. Those of linear gold(I) were 11 to 38% too small, and those of square-planar gold(III) up to 1.9 mm/s off, most of all where the measured one is near zero.", "The gradient at Ir1 and Ir2 is less sure than the known error says.", "At Sr, Ir1, Ir2, Ge1, Ge2 and Ge3, a coarser mesh of k-points may change the gradient by up to a quarter, or by 0.04 × 10²¹ V/m² where it is small."]}, "run_times": {"this_property": ["r²SCAN single point with electric field gradients (10 atoms, 2,028 k-points): 2.9 min on 4 vCPUs (Intel Xeon).", "r²SCAN single point with electric field gradients on a coarser k-mesh as a check (10 atoms, 968 k-points): 63 s on 4 vCPUs (Intel Xeon).", "r²SCAN single point (10 atoms, 432 k-points): 88 s on 4 vCPUs (Intel Xeon).", "Together these used 22 vCPU-minutes."]}}